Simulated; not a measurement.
{"formula": "GaV4Se8", "space_group": "F-43m", "property": "relaxed structure and ground state", "method": {"name": "AM05", "program": "VASP 6.6.1", "in_general": "The crystal is relaxed with density functional theory in VASP, a plane-wave PAW code, using AM05, a GGA functional, with spin. DFT starts from a learned potential's guess (PET-MAD or PET-OMat) where that lies near the starting structure, and from the starting structure too where the guess goes far. A few collinear magnetic orders are tried wherever a moment survives, and the relaxation keeps the starting symmetry unless such an order lowers it. All this is at 0 K, for perfectly ordered crystals, without zero-point energy, spin–orbit coupling, a Hubbard U or long-range dispersion forces. VASP gives the energies, forces and stresses, and our own optimiser moves the atoms and the cell, with the stress corrected for the finite cutoff.", "caveats": ["The ground state's runs didn't search the filling of the open d or f shell, so a state of lower energy, perhaps with a gap, may have been missed."]}, "caution": "Some of these results are doubtful; see the notes after them.", "structure": {"cell": {"a": 10.006}, "sites": [["Ga", "4a", 0, 0, 0], ["V", "16e", 0.3983, 0.3983, 0.3983], ["Se", "16e", 0.1385, 0.1385, 0.1385], ["Se", "16e", 0.6324, 0.6324, 0.6324]], "relaxed_in": "AM05", "starting_structure": "a measured one from the Crystallography Open Database", "before_relaxation": {"space_group": "F-43m", "cell": {"a": 10.135}, "sites": [["Ga", "4a", 0, 0, 0], ["V", "16e", 0.3966, 0.3966, 0.3966], ["Se", "16e", 0.1363, 0.1363, 0.1363], ["Se", "16e", 0.6322, 0.6322, 0.6322]]}}, "values": {"volume_Å3_per_atom": 19.27, "density_g_per_cm3": 6.0, "formation_energy_eV_per_atom": -0.726, "band_gap_eV": 0.0, "magnetic_order": "ferromagnetic", "net_spin_moment_μB_per_formula_unit": 0.91, "largest_atomic_spin_moment_μB": 0.21}, "measured": ["Measured at an unlisted temperature: a = 10.135 Å (Haeuseler et al., International Journal of Inorganic Materials 3, 409, 2001; COD 1526225). The relaxed volume is 3.8% smaller. In the measured cell, the relaxed fractional coordinates put every atom within 0.04 Å of its measured place."], "notes_on_the_results": {"notes": ["Relaxed GaV₄Se₈: space group F-43m, 13 atoms in the primitive cell, 19.27 Å³ per atom, 6.00 g/cm³", "Neighbours: Ga has 4 Se at 2.40 Å [GaSe₄ tetrahedron]. V has 6 Se (3 at 2.38 and 3 at 2.65 Å) and 3 V at 2.88 Å [VSe₆ octahedron, uneven bonds, angles 73 to 104°]. Se1 has 1 Ga at 2.40 Å and 3 V at 2.65 Å. Se2 has 3 V at 2.38 Å.", "Formation energy: −0.726 eV per atom, from α-Ga (space group Cmce), bcc V (space group Im-3m) and trigonal Se (space group P3_121).", "Magnetism: undecided, since the lowest states are too close to rank with confidence. One has opposed spins and no net moment, and the results here are for another, which is ferromagnetic, with a net moment of 0.91 μB per formula unit (μ₀M = 0.042 T). The moments within atomic spheres, whose radii are about 0.4 of each atom's shortest bond and so grow with it, are V 0.21 μB. DFT often gives a metal weak moments that the real one lacks, so these may not be real.", "This is the lowest state found from 13 collinear starts. On the structure relaxed from parallel spins, rougher runs with fewer k-points give the states these energies in meV per V, by the share of V–V pairs that are opposed: parallel, 0; no moments, +2.0; 2/3 at 4.20 Å (1.0 μB on V), +35. With each relaxed and with the full k-points, the best other state lies 1.0 meV per V higher.", "Band gap (AM05): none, so it is a metal. The density of states at the Fermi level, averaged over about 0.1 eV, is 0.73 per eV per atom. Its spin polarisation is 72%, in favour of the majority spin. It is on the verge of being a half-metal, and isn't counted as one: the minority spin has a gap of 0.23 eV, with the Fermi level within 0.05 eV of its upper edge."]}, "run_times": {"this_calculation": ["VASP, AM05 single point, 17 runs (13 atoms): from 31 s (5×5×5 k-mesh, light settings) to 3.7 min (4×4×4 k-mesh, spin-polarised, light settings) on 16 vCPUs, summing to 32 min.", "VASP, AM05 single point, 4 runs (26 atoms, spin-polarised): from 3.8 min to 7.7 min (both of those: 64 k-points, light settings) on 32 vCPUs (AMD EPYC), summing to 24 min.", "The learned potential PET-OMat, finite-difference Hessian to precondition DFT's relaxation, 7 runs: from 8 s (13 atoms) to 13 s (26 atoms) on 4 vCPUs (AMD EPYC), summing to 79 s.", "VASP, AM05 relaxation, 5 runs (13 atoms, spin-polarised): from 4.9 min (75 k-points, 4 steps) to 13 min (5×5×5 k-mesh, 3 steps) on 16 vCPUs, summing to 34 min.", "VASP, AM05 relaxation, 2 runs (26 atoms, 36 k-points, spin-polarised, 3 steps): 11 to 13 min each on 32 vCPUs.", "VASP, AM05 single point with band energies (13 atoms, 6×6×6 k-mesh, bands at 36 k-points, spin-polarised): 6.0 min on 16 vCPUs (AMD EPYC).", "Together these used 45 vCPU-hours."]}}